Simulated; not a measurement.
{"formula": "La2MgAu4Ga3", "space_group": "P-4m2", "property": "Mössbauer parameters", "of": {"nucleus": "197Au"}, "method": {"name": "r²SCAN", "program": "dft", "known_error": "Those of linear gold(I) were 11 to 38% too small, and those of square-planar gold(III) up to 1.9 mm/s off, most of all where the measured one is near zero."}, "notes": ["Spin–orbit coupling is left out, which can move the gradients at and beside Au. In our tests it moved some heavy elements' by next to nothing, and Bi's in Bi₂Se₃ by over half.", "Where the asymmetry is near 1, the signs and Vzz's axis say little.", "The line was fitted to shifts from −1.47 to +2.45 mm/s, so one outside that range may be further off."], "values": {"sites": {"Au1": {"isomer_shift_mm_per_s": null, "quadrupole_splitting_mm_per_s": -0.67, "Vzz_1e21_V_per_m2": -6.3, "asymmetry": 0, "Vzz_axis": "along c"}, "Au2": {"isomer_shift_mm_per_s": null, "quadrupole_splitting_mm_per_s": -0.75, "Vzz_1e21_V_per_m2": -7.06, "asymmetry": 0, "Vzz_axis": "along c"}, "Au3": {"isomer_shift_mm_per_s": null, "quadrupole_splitting_mm_per_s": 1.74, "Vzz_1e21_V_per_m2": 14.7, "asymmetry": 0.84, "Vzz_axis": "at right angles to c"}}}, "structure": {"cell": {"a": 4.474, "c": 10.645}, "sites": [["La", "2g", 0, 0.5, 0.2593], ["Mg", "1a", 0, 0, 0], ["Au", "1c", 0.5, 0.5, 0.5], ["Au", "1d", 0, 0, 0.5], ["Au", "2g", 0, 0.5, 0.8653], ["Ga", "1b", 0.5, 0.5, 0], ["Ga", "2g", 0, 0.5, 0.6289]], "relaxed_in": "r²SCAN", "starting_structure": "a calculated one from the Alexandria database"}, "ground_state": {"method": "r²SCAN", "program": "dft", "energy_above_hull_meV_per_atom": 35, "magnetic_order": "none"}, "notes_on_the_results": {"notes": ["The parameters are for atoms at rest. Velocities are for the γ ray of 77.3 keV. The splitting has the sign of eQVzz, for the ground level's tabulated quadrupole moment Q of +547 mb (Stone, IAEA, INDC(NDS)-0833, 2021). A site's number counts its element's sites in the structure's order.", "At Au1 the isomer shift comes out as +3.45 mm/s.", "At Au2 the isomer shift comes out as +3.38 mm/s.", "At Au3 the isomer shift comes out as +5.02 mm/s.", "By Löwdin's projections in the DFT code, Au1's d orbitals hold 9.59 electrons, and dxy + dx²−y² − (dxz + dyz)/2 − dz² is +0.02, with z along the axis of Vzz; Au2's d orbitals hold 9.59 electrons, and dxy + dx²−y² − (dxz + dyz)/2 − dz² is +0.03, with z along the axis of Vzz; Au3's d orbitals hold 9.61 electrons, and dxy + dx²−y² − (dxz + dyz)/2 − dz² is −0.04, with z along the axis of Vzz. These counts move charge from anions to cations, so they compare only between sites with like neighbours, and to about 0.03 electron. A positive imbalance makes Vzz more positive, but uneven p orbitals, which aren't counted, often outweigh it.", "The isomer shift is against a source in Pt, from the density at the nucleus by a straight line that is fitted to the measured shifts of 12 sites. It misses those by nearly a fifth of their range, so the shift isn't given as a value."]}, "run_times": {"this_property": ["r²SCAN single point with electric field gradients (10 atoms, 1,960 k-points): 2.3 min on 4 vCPUs (Intel Xeon).", "r²SCAN single point with electric field gradients on a coarser k-mesh as a check (10 atoms, 864 k-points): 82 s on 4 vCPUs (Intel Xeon).", "r²SCAN single point (10 atoms, 432 k-points): 49 s on 4 vCPUs (AMD EPYC).", "Together these used 18 vCPU-minutes."]}}